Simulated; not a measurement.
{"material": "perovskite SrTiO₃ with 4 Na for Sr and 4 Ta for Ti in 8 formula units, with its cations in a quasi-random order, stress-free", "wanted": "its permittivity, soft modes and gap, as a capacitor's dielectric", "series": ["perovskite SrTiO₃ with 4 M for Sr and 4 Ta for Ti in 8 formula units, with its cations in a quasi-random order, stress-free: M changes", "perovskite SrTiO₃ with n times 1 Na for Sr and 1 Ta for Ti, with its cations in a quasi-random order, stress-free: the share changes", "perovskite SrTiO₃ with 4 Na for Sr and 4 M for Ti in 8 formula units, with its cations in a quasi-random order, stress-free: M changes", "perovskite SrTiO₃ with 4 Na for Sr in 8 formula units, made neutral, with its cations in a quasi-random order, stress-free: what makes it neutral changes", "perovskite ATiO₃ with 4 Na for A and 4 Ta for Ti in 8 formula units, with its cations in a quasi-random order, stress-free: A changes"], "method": "Plane-wave PAW DFT in VASP 6.6.1 (a patched build, r10 and r13), at 0 K and without spin, in a neutral periodic cell, Sr₄Na₄Ti₄Ta₄O₂₄. It has a cutoff of 600 eV, mostly the GW potentials, a correction for Pulay stress, and 8 k-points, moved a quarter of a step off Γ. Its cations' order is the one in that cell whose pair correlations are nearest to a random alloy's. The learned potential PET-MAD searched for distortions from 34 shaken starts, and PBEsol relaxed its lowest 3 minima and went on from the lowest. As the cell repeats, its added Na and Ta atoms form an endless network of sites under 4 Å apart. Each functional relaxed the atoms and the lattice itself, and went on downhill wherever a vibration at Γ was unstable, alone or with a strain, whose stiffness was taken from the learned potential. So only distortions with this cell's period were tried. Force constants are by central differences: along all 117 directions in PBEsol, and along the soft and polar ones (38 in r²SCAN+rVV10 and 34 in the LDA) in the others, with PBEsol's between the rest. Optical permittivities and Born charges are by perturbation theory, which VASP doesn't have for meta-GGAs. So each permittivity that is labelled r²SCAN+rVV10 has that functional's structure and forces, but PBEsol's optical part and Born charges on that structure. For fields of 1 MV/cm, the atoms are relaxed at fixed strain under the field's forces on their zero-field Born charges, with the symmetry that the field leaves. Gaps are on a finer mesh through Γ. A hybrid's is for the r²SCAN+rVV10 structure, as PBEsol's gap there plus the hybrid's change from it on a coarse mesh. The dielectric-dependent hybrid is PBE0 with its share of exact exchange set to 1 over PBEsol's mean optical permittivity there. In r²SCAN+rVV10 the force on an atom of Na has a numerical ripple as it crosses the real-space grid. That was measured by sliding the whole crystal rigidly, at one k-point, and taken off the force constants, though some of it remains in the structure and in the values in a field. ", "definitions": "Permittivities are relative and at fixed strain, for one domain with classical ions at 0 K, and have no part from moving walls, hopping defects or carriers. a, b and c are the conventional axes of the ideal perovskite structure, as this cell deforms them. Where it shears them, values along a, b and c are along the three perpendicular directions that lie nearest to them. A mean is a third of the trace. A numerical range is for every force constant being 0.1 eV/Å² stiffer or softer, and a permittivity is given as over a value where a direction that carries a dipole is too flat to resolve. The permittivity between two fields is the change in electric displacement over the change in field, each applied to the relaxed cell. An axis's soft mode is the lowest transverse vibration that gives at least a tenth of the ions' permittivity along it, or else the one that gives most. Where several give about a tenth, a slight change in the forces can change which that is. A negative frequency is an imaginary one. A polar distortion is one that allows a polarisation which the ions on their ideal sites wouldn't, and may be only a dopant's off-centring. Shifts are from the nearest ideal sites, less the anions' mean shift. Their polarisation has no part from the electrons, and includes that of the atoms that move around a dopant or vacancy, which isn't ferroelectricity. Space groups hold within 0.012 Å, and coordinations are Hoppe's effective ones. A cell's framework is the bonds of the cations on Ti's sites, up to 1.3 times each one's mean length. The cell counts as its phase while it keeps most of the ideal framework's bonds, gains few others, and keeps roughly its shape, so it may be tilted, distorted, or rebuilt around a dopant.", "known_errors": ["Against measurements, where the first method is judged by marks that were set beforehand. In these checks alone, a cell with any polar distortion counts as having a 1/ε of 0, since none of the measured crystals is ferroelectric.", "1/ε of titanates and KTaO₃ at room temperature, in r²SCAN+rVV10, PBEsol and the LDA: 5 values are off by a mean 46%, 61% and 32%, or with signs −43%, −61% and −12% (mark 20%). That misses. Scored again afterwards, with each polar cell's own permittivity: 5 values are off by a mean 36%, 42% and 32%, or with signs −33%, −41% and −12%.", "1/ε of rutile, titanates and BaZrO₃ under 50 K, in r²SCAN+rVV10, PBEsol and the LDA: 6 values are off by a mean 32%, 49% and 31%, or with signs −27%, −49% and −2.7% (mark 20%). That misses.", "1/ε between undoped oxides or their axes, in r²SCAN+rVV10, PBEsol and the LDA: 20 changes are off by 23%, 24% and 26% of their mean size (mark 50%); the sign is right in 20, 20 and 20 of 20 (mark 80%). That passes. Scored again afterwards, with each polar cell's own permittivity: 20 changes are off by 24%, 26% and 26% of their mean size; the sign is right in 20, 19 and 20 of 20.", "1/ε with doping or alloying, in rutile, perovskites and MgO, where Al in rutile has only a sign, in r²SCAN+rVV10, PBEsol and the LDA: 7 changes are off by 132%, 122% and 136% of their mean size (mark 50%); the sign is right in 8, 5 and 7 of 10 (mark 80%). That misses. Scored again afterwards, with each polar cell's own permittivity: 7 changes are off by 62%, 72% and 63% of their mean size; the sign is right in 8, 6 and 7 of 10.", "Whether a crystal, alloy or strained film is ferroelectric when cold, in r²SCAN+rVV10, PBEsol and the LDA: it's right in 17, 15 and 17 of 19 (mark 80%). That passes.", "SrTiO₃'s permittivity between ±1 MV/cm at room temperature, from a fit that is probably extrapolated, and which of two directions in rutile a field lowers more, in r²SCAN+rVV10, PBEsol and the LDA: 1 value is off by 39%, 54% and 17%, or with signs 39%, 54% and 17% (mark 30%); the sign is right in 1, 1 and 1 of 1 (mark 100%). That misses.", "Undoped oxides' soft modes at room temperature, in r²SCAN+rVV10, PBEsol and the LDA: 11 values are off by a mean 17%, 27% and 15%, or with signs −14%, −27% and −9% (mark 15%). That misses.", "Undoped oxides' lattice constants at room temperature, in r²SCAN+rVV10, PBEsol and the LDA: 12 values are off by a mean 0.2%, 0.3% and 1.2%, or with signs −0.2%, −0.3% and −1.2% (mark 0.5%). That passes.", "Undoped oxides' optical permittivity, which for the first method is PBEsol's on its structure, in r²SCAN+rVV10, PBEsol and the LDA: 7 values are off by a mean 15%, 16% and 15%, or with signs 15%, 16% and 15% (mark 10%). That misses.", "Undoped oxides' gaps, mostly optical ones, in HSE06, the dielectric-dependent hybrid, r²SCAN+rVV10, PBEsol and the LDA: 18 values are off by a mean 8%, 6%, 29%, 42% and 40%, or with signs −2.6%, 3.0%, −29%, −42% and −40% (mark 10%); 11 changes are off by 38%, 20%, 38%, 48% and 43% of their mean size (mark 50%); the sign is right in 10, 11, 10, 9 and 10 of 11 (mark 80%). That passes.", "Undoped SrTiO₃ is slightly ferroelectric here in r²SCAN+rVV10 and PBEsol, but not in the LDA, so a change that undoes this can raise its permittivity. The real crystal isn't polar even when cold, because of its ions' quantum motion, which is left out here.", "A ferroelectric cell's permittivity is that of one frozen domain. So a dopant or strain that makes it more polar can lower it here, and yet raise it at room temperature, by bringing the Curie point nearer. No such permittivity has a check against measurements.", "A finer k-mesh moved a soft mode's force constant by up to 0.1 eV/Å² in rutile, anatase and SrTiO₃, which is about 3% of a permittivity of 100, and 30% of one of 1,000. Equivalent axes can differ by as much. Four cases were repeated whole on finer meshes, which moved their gaps by under 1%.", "In the first 63 repeats in Quantum ESPRESSO, with other potentials, PBEsol's 1/ε differed by a median 3%. Soft crystals differed more: KTaO₃'s permittivity was about 330 here and 2,500 there, and BaO's 109 and 75.", "A doped cell is one arrangement, and not an average over them. So the arrangement, and the cell's shape, can decide the sign of a change, and of a trend with the share.", "The learned potential slightly favours polar forms. Of the first 135 cells that were searched again from another seed, two ended lower, by 1 and 4 meV per formula unit. "], "doubts": ["Some of these results are doubtful; see the notes after them."], "static_permittivity_along_a_b_c": {"r²SCAN+rVV10": [102, 54.1, 139], "PBEsol": [116, 58.2, 189], "LDA": [120, 54.2, 116]}, "principal_static_permittivities": {"r²SCAN+rVV10": [54.1, 99.8, 141], "PBEsol": [58.2, 113, 192], "LDA": [54.1, 114, 123]}, "optical_permittivity_along_a_b_c": {"PBEsol on the r²SCAN+rVV10 structure": [5.5, 5.38, 5.58], "PBEsol": [5.48, 5.38, 5.58], "LDA": [5.59, 5.48, 5.63]}, "along c (the most polarisable axis in PBEsol)": {"static_permittivity's_numerical_range": {"r²SCAN+rVV10": [128, 152], "PBEsol": [169, 218], "LDA": [109, 125]}, "permittivity_between_fields_of_±1_MV_per_cm": {"r²SCAN+rVV10": 106, "PBEsol": 126, "LDA": 99.8}, "polarisation_gained_in_each_field_uC_per_cm2": {"r²SCAN+rVV10": [8.33, 10.22], "PBEsol": [9.79, 12.43], "LDA": [8.56, 8.93]}, "energy_stored_in_each_field_J_per_cm3": {"r²SCAN+rVV10": [3.84, 4.07], "PBEsol": [4.25, 5.01], "LDA": [3.96, 4.14]}}, "soft_mode_along_a_b_c_per_cm": {"r²SCAN+rVV10": [69, 172, 82], "PBEsol": [56, 56, 69], "LDA": [64, 83, 86]}, "its_share_of_the_ions'_permittivity": {"r²SCAN+rVV10": [0.23, 0.08, 0.22], "PBEsol": [0.17, 0.12, 0.1], "LDA": [0.3, 0.07, 0.21]}, "the_cell's_lowest_and_highest_optical_vibration_per_cm": {"PBEsol": [56, 905]}, "gap_eV": {"r²SCAN+rVV10": 2.62, "PBEsol": 2.18, "LDA": 2.17, "HSE06": 3.7, "dielectric-dependent hybrid": 3.84}, "dielectric-dependent_hybrid's_share_of_exact_exchange": 0.182, "space_group": {"r²SCAN+rVV10": "P1, with a polar distortion", "PBEsol": "P1, with a polar distortion", "LDA": "P1, with a polar distortion"}, "a_b_c_A": {"r²SCAN+rVV10": [3.904, 3.929, 3.878], "PBEsol": [3.908, 3.935, 3.882], "LDA": [3.868, 3.893, 3.846]}, "angles_deg": {"r²SCAN+rVV10": [89.8, 89.9, 90.1], "PBEsol": [89.8, 89.9, 90.1], "LDA": [89.8, 89.9, 90.1]}, "volume_per_formula_unit_A3": {"r²SCAN+rVV10": 59.49, "PBEsol": 59.7, "LDA": 57.9}, "mean_polar_shift_of_Ti_along_a_b_c_A": {"r²SCAN+rVV10": [-0.025, 0.144, 0.016], "PBEsol": [-0.031, 0.141, 0.016], "LDA": [-0.021, 0.133, 0.008]}, "mean_angle_at_the_anions_that_join_octahedra_deg": {"r²SCAN+rVV10": 163.2, "PBEsol": 164.2, "LDA": 162.3}, "what_explains_them_in_r²SCAN+rVV10": {"by_element": {"Sr": {"mean_bond_A": 2.68, "shortest_bond_A": 2.522, "coordination": 10.4, "largest_shift_A": 0.2, "mean_PBEsol_born_charge_along_a_b_c_e": [2.46, 2.59, 2.44]}, "Na": {"mean_bond_A": 2.611, "shortest_bond_A": 2.429, "coordination": 8.6, "largest_shift_A": 0.39, "mean_PBEsol_born_charge_along_a_b_c_e": [1.14, 1.12, 1.13]}, "Ti": {"mean_bond_A": 1.941, "shortest_bond_A": 1.796, "coordination": 5.5, "largest_shift_A": 0.2, "mean_PBEsol_born_charge_along_a_b_c_e": [6.76, 6.27, 6.99]}, "Ta": {"mean_bond_A": 1.975, "shortest_bond_A": 1.915, "coordination": 5.9, "largest_shift_A": 0.11, "mean_PBEsol_born_charge_along_a_b_c_e": [7.86, 7.77, 7.99]}, "O": {"largest_shift_A": 0.45, "mean_PBEsol_born_charge_along_a_b_c_e": [-3.04, -2.96, -3.09]}}, "framework's_bonds": {"ideal": 48, "lost": 0, "new": 0}, "valence_edge": {"over_the_mean_potential_at_the_oxygen_cores_eV": 122.34, "elements'_shares": {"O": 0.97}}, "conduction_edge": {"over_the_mean_potential_at_the_oxygen_cores_eV": 124.96, "elements'_shares": {"Ti": 0.55, "Ta": 0.39}}}, "changes": {"from": "perovskite SrTiO₃, stress-free", "1000 over the mean static permittivity": {"r²SCAN+rVV10": 8.7, "PBEsol": 5.2, "LDA": 8.8, "methods_agree_on_the_sign": "yes"}, "the permittivity between fields of ±1 MV/cm along the most polarisable axis": {"r²SCAN+rVV10": -133.0, "PBEsol": -141.0, "LDA": -95.2, "methods_agree_on_the_sign": "yes"}, "the gap, in eV": {"r²SCAN+rVV10": 0.24, "PBEsol": 0.06, "LDA": 0.19, "HSE06": 0.21, "dielectric-dependent hybrid": 0.42, "methods_agree_on_the_sign": "yes"}}, "r²SCAN+rVV10_structure": {"cell_A": [[7.807, -0.004, 0.007], [-0.004, 7.859, 0.012], [0.007, 0.012, 7.757]], "fractional_positions": {"Sr": "0.0105 0.0189 0.0002; 0.0122 0.0127 0.5004; 0.0086 0.5010 0.9996; 0.4929 0.0077 0.4997", "Na": "0.0127 0.5050 0.5002; 0.4871 0.0429 0.0024; 0.4853 0.4846 0.0023; 0.4741 0.4907 0.5026", "Ti": "0.2444 0.2589 0.2528; 0.2501 0.2701 0.7483; 0.2569 0.7587 0.7520; 0.7405 0.2654 0.2530", "Ta": "0.2561 0.7479 0.2498; 0.7474 0.2583 0.7478; 0.7466 0.7504 0.2482; 0.7454 0.7497 0.7516", "O": "0.2454 0.2618 0.9986; 0.0056 0.2223 0.2511; 0.2744 0.9945 0.2359; 0.2580 0.2288 0.4994; 0.0007 0.2221 0.7473; 0.2698 0.9904 0.7622; 0.2781 0.7213 0.9994; 0.0001 0.7682 0.2135; 0.2231 0.4970 0.2649; 0.2174 0.7641 0.5000; 0.9965 0.7691 0.7863; 0.2215 0.4965 0.7344; 0.7626 0.2774 0.9998; 0.5059 0.2708 0.2505; 0.7278 0.9913 0.2159; 0.7485 0.2062 0.4990; 0.5007 0.2721 0.7484; 0.7251 0.9966 0.7833; 0.7187 0.6983 0.0001; 0.5015 0.7207 0.2945; 0.7853 0.4967 0.2817; 0.7800 0.7858 0.4998; 0.4999 0.7263 0.7091; 0.7828 0.4990 0.7142"}}, "notes_on_the_results": {"doubts": ["In r²SCAN+rVV10, PBEsol and the LDA the cell is polar, so its permittivity may be a frozen ferroelectric's, and far from that at room temperature."]}, "run_times": ["a search with the learned potential PET-MAD, 3 runs (20 to 40 atoms): 101 to 504 s each on 16 vCPUs (AMD EPYC, Intel Xeon).", "PBEsol relaxation in VASP, 4 runs (40 atoms): 273 to 358 s each on 32 vCPUs (AMD EPYC, Intel Xeon).", "PBEsol forces on displaced atoms in VASP, 13 runs (40 atoms): 1,136 to 2,122 s each on 32 vCPUs (AMD EPYC, Intel Xeon).", "r²SCAN+rVV10 relaxation in VASP, 3 runs (40 atoms): 973 to 1,565 s each on 32 vCPUs (AMD EPYC).", "PBEsol permittivity and Born charges by perturbation theory in VASP, 2 runs (40 atoms): 1,030 to 1,467 s each on 32 vCPUs (AMD EPYC).", "r²SCAN+rVV10 forces on displaced atoms in VASP, 16 runs (40 atoms): 805 to 1,891 s each on 32 vCPUs (AMD EPYC, Intel Xeon).", "r²SCAN+rVV10 forces on a crystal that slides across the grid in VASP, 14 runs (20 to 40 atoms): 260 to 3,092 s each on 16 vCPUs (AMD EPYC, Intel Xeon).", "r²SCAN+rVV10 relaxation under constant forces in VASP, 6 runs (40 atoms): 1,239 to 2,080 s each on 32 vCPUs (AMD EPYC, Intel Xeon).", "r²SCAN+rVV10 levels on a fine mesh in VASP (40 atoms): 1,074 s on 32 vCPUs (AMD EPYC).", "PBEsol relaxation under constant forces in VASP, 2 runs (40 atoms): 435 to 746 s each on 32 vCPUs (AMD EPYC, Intel Xeon).", "PBEsol levels on a fine mesh in VASP, 2 runs (40 atoms): 840 to 973 s each on 32 vCPUs (AMD EPYC, Intel Xeon).", "LDA relaxation in VASP (40 atoms): 449 s on 32 vCPUs (AMD EPYC).", "LDA forces on displaced atoms in VASP, 8 runs (40 atoms): 228 to 2,051 s each on 32 vCPUs (AMD EPYC).", "LDA permittivity and Born charges by perturbation theory in VASP (40 atoms): 1,288 s on 32 vCPUs (AMD EPYC).", "LDA relaxation under constant forces in VASP, 2 runs (40 atoms): 351 to 361 s each on 32 vCPUs (AMD EPYC, Intel Xeon).", "LDA levels on a fine mesh in VASP (40 atoms): 414 s on 32 vCPUs (AMD EPYC).", "HSE06 single point in VASP, 3 runs (20 to 40 atoms): 371 to 2,497 s each on 32 vCPUs (AMD EPYC).", "dielectric-dependent hybrid single point in VASP (40 atoms): 1,248 s on 32 vCPUs (AMD EPYC).", "PBEsol relaxation in VASP, 5 runs (20 atoms): 74 to 316 s each on 16 vCPUs (AMD EPYC, Intel Xeon).", "PBEsol forces on displaced atoms in VASP, 4 runs (20 atoms): 404 to 1,289 s each on 16 vCPUs (AMD EPYC, Intel Xeon).", "r²SCAN+rVV10 relaxation in VASP, 3 runs (20 atoms): 293 to 1,237 s each on 16 vCPUs (AMD EPYC).", "PBEsol permittivity and Born charges by perturbation theory in VASP, 2 runs (20 atoms): 524 to 1,308 s each on 16 vCPUs (AMD EPYC).", "r²SCAN+rVV10 forces on displaced atoms in VASP, 6 runs (20 atoms): 590 to 849 s each on 16 vCPUs (AMD EPYC).", "LDA relaxation in VASP, 2 runs (20 atoms): 160 to 856 s each on 16 vCPUs (AMD EPYC).", "LDA forces on displaced atoms in VASP, 3 runs (20 atoms): 135 to 421 s each on 16 vCPUs (AMD EPYC).", "PBEsol levels on a fine mesh in VASP, 2 runs (20 atoms): 158 to 176 s each on 16 vCPUs (AMD EPYC)."]}